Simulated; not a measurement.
{"formula": "FeAlO(PO4)", "space_group": "P2_1/c", "property": "surface energy and band edges", "of": {"face": "(0 0 1)", "termination": "O, with half a plane of O at 0.34 Å and FeO2 at 1.16 Å beneath it as cut"}, "method": {"name": "r²SCAN+U (U = 2.5 eV on Fe) on a slab", "program": "dft", "known_error": "Magnets with a gap are untested, and on ten faces of other crystals ionisation energies were on average 0.8 eV too low in r²SCAN and 0.4 eV off in HSE06, and up to 1.7 and 1.1 too low. No slab in those tests had a U."}, "notes": ["Those differ slightly, which adds to the error of any difference between the runs, and can by itself fail a check.", "The cut parts groups that share a corner in the crystal, and leaves the bridging O on only one of them. Such a face may bond again in a way that wasn't found, and lie much lower.", "The slab was started in the crystal's magnetic order, and no other was tried at the face.", "The band edges are the crystal's own, and leave out the face's states in the gap.", "The moments are sizes, for each element's outermost atoms, however deep those lie. Each is within a sphere whose radius is about 0.4 of its atom's shortest bond, so a change in that bond at the face changes the value by that alone.", "The cut isn't flat, but goes round some atoms.", "The cut breaks 8.0 Fe–O (2.02 to 2.19 Å) and 2.7 Al–O (1.75 Å) bonds per nm², for the two new faces together.", "The slab is bare and stoichiometric. A learned potential (PET-OMat) chose its cut and starting positions, from which r²SCAN+U relaxed it, with its middle held. A reconstruction may have been missed.", "The remaining notes are on the crystal's structure and ground state.", "In our tests on oxides, the gap in r²SCAN with a U missed measured ones by 0.5 eV on average, and was about as often too wide as too narrow.", "r²SCAN+U can choose the wrong magnetic order, or give one to a crystal that really has none."], "caution": "Some of these results are doubtful; see the notes after them.", "structure": {"cell": {"a": 7.137, "b": 10.545, "c": 5.499, "beta": 98.01}, "sites": [["Fe", "4e", 0.0179, 0.1445, 0.1064], ["Al", "4e", 0.3578, 0.174, 0.5533], ["P", "4e", 0.2218, 0.5975, 0.9317], ["O", "4e", 0.0878, 0.6801, 0.0596], ["O", "4e", 0.1205, 0.5492, 0.683], ["O", "4e", 0.2689, 0.2221, 0.2554], ["O", "4e", 0.2837, 0.0173, 0.5961], ["O", "4e", 0.3954, 0.6757, 0.8899]], "relaxed_in": "r²SCAN+U (U = 2.5 eV on Fe)", "starting_structure": "a calculated one from the Materials Project", "slab": {"atoms": 96, "thickness_A": 16.3, "surface_cell": {"a": 7.14, "b": 10.55, "gamma": 90.0}}}, "values": {"surface_energy_J_per_m2": 0.94, "ionisation_energy_eV": 6.53, "electron_affinity_eV": 3.25, "gap_at_face_eV": 2.65, "filled_surface_states_above_valence_top_eV": 0.1, "empty_surface_states_below_conduction_bottom_eV": 0.53, "tensile_surface_stress_averaged_over_directions_N_per_m": 0.5, "outer_atoms_move_out_from_slab_middle_A": {"O": -1.12}, "moment_within_spheres_of_topmost_atoms_μB": {"Fe": 3.1}, "their_moment_within_spheres_in_the_crystal_μB": {"Fe": 3.41}}, "ground_state": {"method": "r²SCAN+U", "program": "dft", "energy_above_hull_meV_per_atom": 0, "magnetic_order": "antiferromagnetic", "kind_of_order_is_decided_in_this_method": false}, "notes_on_the_results": {"notes": ["Relaxing moves O atoms by up to 1.7 Å, so the values are of a face that has rearranged, and may no longer end as it was cut.", "A calculation of the band edges in HSE06 failed.", "In the slab's middle, the orbitals that have a U started from the crystal's own filling. Near its faces they went on from a thinner slab's, which had started from that too. The free atoms were slightly shaken. Some or all of the outer Fe ions ended in another filling than the crystal's. The outer ions' other fillings weren't searched, and one may lie lower.", "The remaining notes are on the crystal's structure and ground state.", "The magnetic order is undecided, since the lowest states are too close to rank with confidence.", "The gap depends on the order: in r²SCAN+U and on the same k-points, another state, with a net moment of 4.0 μB per formula unit, has a gap that is 0.15 eV narrower."]}, "run_times": {"this_property": ["The learned potential PET-OMat, first guess at the structure, which DFT may not use (32 atoms): 15 s on 4 vCPUs (AMD EPYC).", "The learned potential PET-OMat, screening and relaxations of candidate slabs, 4 runs: from 2.3 min (at most 96 atoms, 1 face) to 11 min (at most 96 atoms, 12 faces) on 16 vCPUs, summing to 23 min.", "r²SCAN+U relaxation in a fixed cell, 9 runs (spin-polarised): from 59 s (32 atoms, 30 k-points, 6 steps) to 5.1 min (96 atoms, 6 k-points, cell with vacuum, 6 steps) on 16 vCPUs (AMD EPYC), summing to 20 min.", "r²SCAN+U single point, 13 runs (spin-polarised): from 17 s (32 atoms, 32 k-points) to 1.8 min (96 atoms, 6 k-points, cell with vacuum) on 16 vCPUs (AMD EPYC), summing to 11 min.", "r²SCAN+U single point with band energies, 5 runs (spin-polarised): from 13 s (32 atoms, 20 k-points, bands at 1 k-point) to 4.6 min (96 atoms, 8 k-points, bands at 22 k-points, cell with vacuum) on 16 vCPUs (AMD EPYC), summing to 11 min.", "HSE06 single point (32 atoms, 20 k-points, spin-polarised): 75 s on 16 vCPUs (AMD EPYC).", "HSE06 single point, unfinished, 2 runs (64 atoms, spin-polarised, cell with vacuum): 6.3 h (6 k-points) and 6.3 h (4 k-points) on 16 vCPUs (AMD EPYC).", "HSE06 single point (32 atoms, 6 k-points, spin-polarised, cell with vacuum): 19 min on 16 vCPUs (AMD EPYC).", "r²SCAN+U relaxation in a fixed cell, with its SCF unconverged (64 atoms, 6 k-points, spin-polarised, cell with vacuum): 11 min on 16 vCPUs (AMD EPYC).", "r²SCAN+U relaxation in a fixed cell (64 atoms, 6 k-points, spin-polarised, cell with vacuum, 7 steps): 32 min on 32 vCPUs (AMD EPYC).", "Together these used 243 vCPU-hours.", "These runs were for 4 cuts of its faces together."]}}